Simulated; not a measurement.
{"formula": "Cs4Bi2MnCl12", "space_group": "R-3m", "property": "altermagnetism and spin splitting", "method": {"name": "r²SCAN+U+rVV10 (U = 1.7 eV on Mn)", "program": "dft", "known_error": "Its classing of a given order agreed with a second analysis for all 137 antiferromagnets in our tests, so it is as sure as the calculated order and structure."}, "notes": ["These values belong to the calculated collinear order, which may well not be the real one, and another order would have others.", "The values leave out spin–orbit coupling.", "The remaining notes are on the crystal's structure and ground state.", "In our tests on five chlorides and bromides, the gap in r²SCAN with a U was up to 1.5 eV too narrow.", "With spin–orbit coupling a gap in r²SCAN+U+rVV10 is usually too narrow, so it needn't be nearer the real one than the gap without.", "r²SCAN+U+rVV10 can choose the wrong magnetic order, or give one to a crystal that really has none."], "caution": "The crystal's structure or ground state is in some doubt; see the notes after the results.", "values": {"is_altermagnet": false, "largest_spin_moment_within_a_sphere_μB": 4.45}, "structure": {"cell": {"a": 7.474, "c": 36.689}, "sites": [["Cs", "6c", 0, 0, 0.1257], ["Cs", "6c", 0, 0, 0.3763], ["Bi", "6c", 0, 0, 0.2467], ["Mn", "3a", 0, 0, 0], ["Cl", "18h", 0.1586, 0.8414, 0.9605], ["Cl", "18h", 0.1664, 0.8336, 0.208]], "relaxed_in": "r²SCAN+U+rVV10 (U = 1.7 eV on Mn)", "starting_structure": "a calculated one from the Open Quantum Materials Database"}, "ground_state": {"method": "r²SCAN+U+rVV10", "program": "dft", "energy_above_hull_meV_per_atom": 0, "magnetic_order": "antiferromagnetic", "kind_of_order_is_decided_in_this_method": false}, "notes_on_the_results": {"notes": ["In the calculated order, spins are opposed in 2/3 of the Mn–Mn pairs at 7.47 Å. The real crystal's pattern can be another.", "It isn't an altermagnet, since a translation takes one spin's atoms to the other's, which makes the two spins' bands the same at every k-point. None of the orders that were searched is one.", "The remaining notes are on the crystal's structure and ground state.", "The magnetic order is undecided, since the lowest states are too close to rank with confidence. The spins lie 7.5 Å or more apart and hardly couple, so they would be paramagnetic at all but the lowest temperatures.", "The gap depends on the order: in r²SCAN+U+rVV10 and on the same k-points, another state, with a net moment of 5.0 μB per formula unit, has a gap that is 0.14 eV narrower.", "The ground state's band edges weren't searched for again with spin–orbit coupling, so its gap with that may be too wide."]}}